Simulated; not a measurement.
{"formula": "BiRhS", "space_group": "P2_13", "property": "point defect", "of": {"defect": "Se on S's site"}, "method": {"name": "r²SCAN supercell at one k-point, searched from several starting structures in PBEsol, corrected for its size, and set against HSE06's band edges", "program": "VASP 6.6.1, with our DFT code for the band edges and the permittivity, and pydefect 0.10.1 for the correction", "known_error": "This sort of defect wasn't checked systematically, but donors' levels deeper than 0.1 eV were 0.4 eV from measured ones on average, and anion vacancies' 0.6 eV; formation energies were 0.5 eV off for Schottky and Frenkel pairs, nearly all in halides, and a like calculation of neutral oxygen vacancies was 0.8 eV off."}, "notes": ["An electron that might trap itself beside it wasn't sought. Only the nearest neighbours are listed, so longer bonds may be left out.", "The remaining notes are on the crystal's structure and ground state.", "Without spin–orbit coupling, the gap in r²SCAN of a compound of Pb, Bi or Po can be far wider than the real one, as it is in PbTe and Bi₂Te₃.", "With spin–orbit coupling a gap in r²SCAN is usually too narrow, so it needn't be nearer the real one than the gap without."], "values": {"host_band_gap_eV": 0.94, "stable_charges": [0], "transition_levels": [], "formation_energy_with_fermi_level_at_valence_band_top_eV": {"0": 0.1}, "formation_energy_with_fermi_level_in_mid_gap_eV": 0.1, "growth_for_these_energies": {"favours_the_defect": "most", "chemical_potentials_from_elements_at_0_K_eV": {"Se": -0.56, "S": -0.62}, "in_equilibrium_with": ["solid BiRhSe from the Materials Project"]}}, "structure": {"cell": {"a": 6.183}, "sites": [["Bi", "4a", 0.3723, 0.3723, 0.3723], ["Rh", "4a", 0.0205, 0.0205, 0.0205], ["S", "4a", 0.6185, 0.6185, 0.6185]], "relaxed_in": "r²SCAN", "starting_structure": "a calculated one from the Materials Project"}, "ground_state": {"method": "r²SCAN", "program": "our DFT code", "energy_above_hull_meV_per_atom": 0, "magnetic_order": "none"}, "notes_on_the_results": {"notes": ["Charges from +2 to −2 were calculated, in a supercell of 48 atoms whose images lie 10.7 Å apart. There, at one mean-value k-point, away from Γ, VASP relaxed 13 defect structures with PBEsol, and then, with r²SCAN, the best at each charge that the defect held. A relaxation stops, often at its first step in the second functional, once it is predicted to gain under 4 meV more in the first or 8 meV in the second, and that gain is counted. One that runs out of steps may have up to 50 meV left. The size correction (after Kumagai and Oba) uses a static permittivity of 32.", "Aligned by the mean electrostatic potential, HSE06's valence-band top lies 0.30 eV below r²SCAN's, and its conduction-band bottom 0.05 eV above r²SCAN's, whose gap is 0.60 eV with the supercell's settings. These values leave out spin–orbit coupling, which narrows the ground state's gap by 0.14 eV. Unless it is said below, a deep level stays put while those edges move, so its depth changes by that edge's shift.", "The defect is neutral at every Fermi level, with no level in the gap.", "At a charge of 0, it has 3 Rh at 2.51 Å and 1 Bi at 2.71 Å, where S had 3 Rh at 2.47 Å and 1 Bi at 2.64 Å."]}, "run_times": {"this_property": ["Our DFT code, HSE06 single point with band energies (12 atoms, 54 k-points, bands at 4 k-points): 71 s on 16 vCPUs (AMD EPYC).", "Our DFT code, HSE06 single point (12 atoms, 54 k-points): 29 s on 16 vCPUs (AMD EPYC).", "Our DFT code, r²SCAN single point with band energies (12 atoms, 5×5×5 k-mesh, bands at 4 k-points): 12 s on 4 vCPUs (AMD EPYC).", "Our DFT code, r²SCAN DFPT Γ-point phonons, permittivity and Born charges with their ground state (12 atoms, 5×5×5 k-mesh, further k-points of its own for the field's response): 50 s on 16 vCPUs (AMD EPYC).", "pydefect, finite-size charge corrections, 12 runs: 2 to 3 s each on 4 vCPUs (Intel Xeon), summing to 25 s.", "Its runs, timed or not, include those on the perfect crystal, and any on an element, but not those behind its hull of competing phases."]}}